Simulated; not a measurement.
{"formula": "MoSbOF9", "space_group": "P2_1/c", "property": "spin–orbit splittings at the band edges", "method": {"name": "r²SCAN with spin–orbit coupling", "program": "dft", "known_error": "In our tests on 11 semiconductors with no atom heavier than tellurium, r²SCAN's split-off energies were typically 5% under the measured ones (in Carrier and Wei, arXiv:cond-mat/0403409), while its gaps are usually too narrow, and its spin splittings have had only one test against measurement (Sakano et al., arXiv:1205.3005)."}, "notes": ["The bands, and so the gap, were made self-consistent with spin–orbit coupling, with no atom moved.", "The crystal has an inversion, which with time reversal keeps every level twofold, so no band's spins are split.", "Coordinates of k are in the reciprocal axes of the conventional cell.", "The remaining notes are on the crystal's structure and ground state.", "In a wide-gap oxide of Ti, V, Nb, Ta, Mo or W, the gap in r²SCAN+rVV10 is typically 0 to 15% below the measured edge of absorption, by our tests."], "structure": {"cell": {"a": 7.143, "b": 10.259, "c": 11.451, "beta": 126.07}, "sites": [["Mo", "4e", 0.0021, 0.1828, 0.1536], ["Sb", "4e", 0.4014, 0.0181, 0.6844], ["O", "4e", 0.2589, 0.7467, 0.4417], ["F", "4e", 0.0498, 0.5199, 0.3125], ["F", "4e", 0.0346, 0.1377, 0.0123], ["F", "4e", 0.1308, 0.2531, 0.3311], ["F", "4e", 0.1662, 0.1502, 0.6461], ["F", "4e", 0.1869, 0.6109, 0.145], ["F", "4e", 0.2806, 0.0227, 0.489], ["F", "4e", 0.3763, 0.1128, 0.2815], ["F", "4e", 0.3963, 0.6541, 0.7766], ["F", "4e", 0.4835, 0.5154, 0.6207]], "relaxed_in": "r²SCAN+rVV10", "starting_structure": "a measured one from the Crystallography Open Database"}, "values": {"r²SCAN_gap_without_the_coupling_eV": 4.15, "r²SCAN_gap_with_the_coupling_eV": 4.14, "valence_top_at": "zone-boundary point k = (0.5, 0, 0)", "conduction_bottom_at": "zone-boundary point k = (0.5, 0, 0)", "valence_spin_splitting_meV": 0, "valence_spin_splitting_coefficient_α_eV_Å": 0, "conduction_spin_splitting_meV": 0, "conduction_spin_splitting_coefficient_α_eV_Å": 0}, "ground_state": {"method": "r²SCAN+rVV10", "program": "dft", "energy_above_hull_meV_per_atom": 0, "magnetic_order": "none"}, "notes_on_the_results": {"notes": ["Without the coupling, neither edge is a threefold level that lies clear of the other bands, so no split-off energy is given.", "The remaining notes are on the crystal's structure and ground state.", "Its volume ends 9% smaller than in the measured structure from which it began. The calculation leaves out thermal and zero-point expansion."]}, "run_times": {"this_property": ["r²SCAN single point, 2 runs (48 atoms): 12 s (16 k-points) and 27 s (72 k-points) on 16 vCPUs (AMD EPYC).", "r²SCAN single point with band energies, 2 runs (48 atoms, 16 k-points): 19 s (bands at 10 k-points) and 31 s (bands at 51 k-points) on 16 vCPUs (AMD EPYC).", "r²SCAN+SOC single point with band energies (48 atoms, 16 k-points, with a search for the band edges over many further k-points): 53 s on 16 vCPUs (AMD EPYC).", "Together these used 38 vCPU-minutes."]}}